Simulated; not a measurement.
{"formula": "C18H24CuN6O10", "space_group": "P-1", "property": "refractive index and optical absorption", "method": {"name": "r²SCAN+rVV10 by independent particles, moved to HSE06's gap, without excitons, local fields, phonons or spin–orbit coupling", "program": "dft", "known_error": "We have no test on magnets, and in our tests on 54 other crystals with direct gaps over 1.2 eV, it missed the refractive index measured below the gap by 3% on average."}, "notes": ["The onsets share the error of HSE06's gap. In our tests on nine magnetic oxides of copper, HSE06's gap was always wider than the measured one, by 1.4 eV on average.", "Coordinates of k are in the reciprocal axes of the conventional cell.", "The remaining notes are on the crystal's structure and ground state.", "r²SCAN binds monovalent Cu in oxides too weakly against divalent Cu and the metal, by about 0.1 eV for each Cu atom in our test against measurement. So it makes Cu₂O unstable against CuO and Cu, though the real one is stable.", "Without a U, the gap in r²SCAN+rVV10 of a compound with moments on an open d shell can be several times too narrow.", "r²SCAN+rVV10 can choose the wrong magnetic order, or give one to a crystal that really has none."], "caution": "Some of these results are doubtful; see the notes after them.", "values": {"refractive_index_at_long_wavelengths": 1.71, "electronic_permittivity": 2.93, "refractive_index_at_589_nm": 1.74, "refractive_index_at_589_nm_by_polarisation": {"at 28° from a": 1.5, "at 31° from c": 1.78, "at 39° from b": 1.91}, "birefringence_at_long_wavelengths": 0.375, "birefringence_at_589_nm": 0.407, "abbe_number": 36, "onset_of_direct_absorption_at_1_per_μm_eV": 5.15, "onset_above_band_gap_eV": 1.39, "onset_of_direct_absorption_at_10_per_μm_eV": 5.64, "direct_absorption_at_589_nm_per_μm": 0, "efficiency_of_an_ideal_solar_cell_0.5_μm_thick_by_direct_absorption_percent": 0.0}, "structure": {"cell": {"a": 7.216, "b": 7.895, "c": 9.425, "alpha": 86.8, "beta": 71.44, "gamma": 79.31}, "sites": [["N", "2i", 0.0368, 0.1344, 0.815], ["N", "2i", 0.0402, 0.0498, 0.6907], ["N", "2i", 0.1443, 0.2949, 0.6227], ["H", "2i", 0.1068, 0.377, 0.8493], ["H", "2i", 0.1277, 0.1099, 0.1803], ["H", "2i", 0.1308, 0.115, 0.462], ["H", "2i", 0.2092, 0.5879, 0.7144], ["H", "2i", 0.2733, 0.1508, 0.0187], ["H", "2i", 0.2404, 0.3079, 0.3251], ["H", "2i", 0.2834, 0.616, 0.9223], ["H", "2i", 0.3448, 0.4167, 0.9388], ["H", "2i", 0.346, 0.8185, 0.5496], ["H", "2i", 0.3556, 0.5448, 0.1663], ["H", "2i", 0.3835, 0.8277, 0.9748], ["H", "2i", 0.4113, 0.8984, 0.8139], ["Cu", "1a", 0, 0, 0], ["C", "2i", 0.097, 0.2817, 0.7744], ["C", "2i", 0.1056, 0.1477, 0.5767], ["C", "2i", 0.2169, 0.4323, 0.5303], ["C", "2i", 0.2438, 0.5772, 0.5942], ["C", "2i", 0.2603, 0.4197, 0.3761], ["C", "2i", 0.3195, 0.7074, 0.5016], ["C", "2i", 0.3308, 0.5528, 0.2854], ["C", "2i", 0.3631, 0.6973, 0.3466], ["C", "2i", 0.4448, 0.8388, 0.247], ["O", "2i", 0.1328, 0.1563, 0.0817], ["O", "2i", 0.2332, 0.512, 0.9661], ["O", "2i", 0.3259, 0.8329, 0.8932], ["O", "2i", 0.4443, 0.9774, 0.3057], ["O", "2i", 0.4873, 0.1928, 0.8935]], "relaxed_in": "r²SCAN+rVV10", "starting_structure": "a measured one from the Crystallography Open Database"}, "ground_state": {"method": "r²SCAN+rVV10", "program": "dft", "energy_above_hull_meV_per_atom": 198, "magnetic_order": "ferromagnetic", "kind_of_order_is_decided_in_this_method": false}, "notes_on_the_results": {"notes": ["Every transition is moved up by 2.14 eV, which makes the least direct gap 3.77 eV, as in HSE06. That is also its band gap, to within 0.02 eV.", "The transition across r²SCAN+rVV10's least direct gap, at the zone-boundary point k = (0, 0, 0.5), is forbidden or nearly so: its Kane energy 2|p|²/m is under 0.01 eV. The first transition at that point whose mean Kane energy is 1 eV or more lies 2.26 eV higher.", "Direct absorption that is under 1 per μm, but can still matter in a thick piece, begins at the least direct gap of 3.77 eV.", "Some polarisation reaches 1 per μm at 4.67 eV, but from 4.76 to 5.11 eV none does, and only at 5.86 eV do they all. The first polarisation lies at 26° from a and the last at 28° from a, 43° apart. In between, the strongest absorption falls back to 0.24 per μm, at 4.92 eV.", "Up to 11 eV, the mean ε₂, smoothed by 0.1 eV, has peaks of 2.6 at 5.8 eV, 3.3 at 6.5 eV, 2.8 at 7.5 eV and 1.6 at 9.8 eV.", "The shift exceeds the gap that it corrects, so the strength of the absorption near the edge is uncertain. Where that absorption is strong, the index is uncertain too, even at long wavelengths. In a magnet one shift for all transitions is crude, and those within an ion's own shell, which colour many such crystals, are missing. Local fields, which are strong in a molecule or a molecular ion, would lower the index most along its bonds, and can halve the birefringence, though they hardly changed a carbonate's.", "A weaker band lies below the main absorption, and the onset at 1 per μm may be either's.", "The remaining notes are on the crystal's structure and ground state.", "Its volume ends 8% smaller than in the measured structure from which it began. The calculation leaves out thermal and zero-point expansion.", "The magnetic order is undecided, since the lowest states are too close to rank with confidence. The spins lie 7.2 Å or more apart and hardly couple, so they would be paramagnetic at all but the lowest temperatures."]}, "run_times": {"this_property": ["HSE06 single point with band energies (59 atoms, 18 k-points, bands at 6 k-points, spin-polarised): 85 s on 32 vCPUs (Intel Xeon).", "r²SCAN+rVV10 single point with independent-particle optics (59 atoms, 80 k-points, 233 bands, k·p interpolation between the k-points, spin-polarised): 3.7 min on 16 vCPUs (Intel Xeon).", "r²SCAN+rVV10 single point with independent-particle optics (59 atoms, 80 k-points, 1 k-point for the optics, 74 empty bands, spin-polarised): 1.9 min on 16 vCPUs (AMD EPYC).", "Together these used 2.3 vCPU-hours."]}}